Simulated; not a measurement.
{"formula": "Rb5LaO4", "space_group": "Pmmn", "property": "spin–orbit splittings at the band edges", "method": {"name": "r²SCAN with spin–orbit coupling", "program": "dft", "known_error": "In our tests on 11 semiconductors with no atom heavier than tellurium, r²SCAN's split-off energies were typically 5% under the measured ones (in Carrier and Wei, arXiv:cond-mat/0403409), while its gaps are usually too narrow, and its spin splittings have had only one test against measurement (Sakano et al., arXiv:1205.3005)."}, "notes": ["The bands, and so the gap, were made self-consistent with spin–orbit coupling, with no atom moved.", "The crystal has an inversion, which with time reversal keeps every level twofold, so no band's spins are split.", "The remaining notes are on the crystal's structure and ground state.", "The gap in r²SCAN+rVV10 is typically 20 to 30% too narrow, by our tests."], "caution": "The crystal's structure or ground state is in some doubt; see the notes after the results.", "values": {"r²SCAN_gap_without_the_coupling_eV": 1.89, "r²SCAN_gap_with_the_coupling_eV": 1.88, "valence_top_at": "Γ", "conduction_bottom_at": "Γ", "valence_spin_splitting_meV": 0, "valence_spin_splitting_coefficient_α_eV_Å": 0, "conduction_spin_splitting_meV": 0, "conduction_spin_splitting_coefficient_α_eV_Å": 0}, "structure": {"origin_choice": 2, "cell": {"a": 8.673, "b": 9.064, "c": 6.566}, "sites": [["Rb", "2a", 0.25, 0.25, 0.1794], ["Rb", "8g", 0.0127, 0.5603, 0.2578], ["La", "2b", 0.25, 0.75, 0.784], ["O", "4e", 0.25, 0.5352, 0.9721], ["O", "4f", 0.5256, 0.25, 0.398]], "relaxed_in": "r²SCAN+rVV10", "starting_structure": "a guess, made by putting other elements into another crystal's structure, and relaxing or resizing it with learned potentials"}, "ground_state": {"method": "r²SCAN+rVV10", "program": "dft", "energy_above_hull_meV_per_atom": 28, "magnetic_order": "none"}, "notes_on_the_results": {"notes": ["Without the coupling, neither edge is a threefold level that lies clear of the other bands, so no split-off energy is given.", "The remaining notes are on the crystal's structure and ground state.", "Learned potentials relaxed some other structures of this formula and put them higher, and DFT didn't calculate them, so one may still be lower."]}, "run_times": {"this_property": ["r²SCAN single point, 2 runs (20 atoms): 26 s (24 k-points) and 39 s (72 k-points) on 4 vCPUs (Intel Xeon).", "r²SCAN single point with band energies (20 atoms, 24 k-points, bands at 57 k-points): 17 s on 16 vCPUs (Intel Xeon).", "r²SCAN single point with band energies (20 atoms, 24 k-points, bands at 4 k-points): 23 s on 4 vCPUs (Intel Xeon).", "r²SCAN+SOC single point with band energies (20 atoms, 24 k-points, with a search for the band edges over many further k-points): 22 s on 16 vCPUs (AMD EPYC).", "Together these used 16 vCPU-minutes."]}}